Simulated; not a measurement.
{"title": "In(CH₃)₃(g) + H* → In(CH₃)₂* + CH₄(g), at a surface N atom on H-covered InN(000-1)", "sort": "exchange with a surface group", "process": "epitaxy on InN from the vapour, or its doping, pretreatment or contamination", "equation": "In(CH₃)₃(g) + H* → In(CH₃)₂* + CH₄(g)", "surface": "H-covered InN(000-1): the face that ends in N. Three top atoms in four bear H. The site is a surface N atom. In the equation, * marks a group on the surface.", "molecules": ["trimethylindium"], "series": [{"series": "exchange with a surface group, as the crystal changes (reaction: In(CH₃)₃(g) + H* → In(CH₃)₂* + CH₄(g); face: (000-1); cover of the other sites: H; at a surface N atom, with one top atom in four uncovered)", "what_changes": "the crystal", "here": "InN"}, {"series": "exchange with a surface group, as the face changes (reaction: In(CH₃)₃(g) + H* → In(CH₃)₂* + CH₄(g); crystal: InN; cover of the other sites: H)", "what_changes": "the face", "here": "(000-1), at a surface N atom, with one top atom in four uncovered"}, {"series": "exchange with a surface group, as the reaction changes (crystal: InN; face: (000-1); cover of the other sites: H; at a surface N atom, with one top atom in four uncovered)", "what_changes": "the reaction", "here": "In(CH₃)₃(g) + H* → In(CH₃)₂* + CH₄(g)"}], "method": {"slab": "The slab has 8 atomic layers, and was built at the bulk's r²SCAN+rVV10 lattice constants. Its lowest two layers are held, as is the underside's ending of H on three dangling bonds in four and NH₃ on the fourth. The top's reconstruction and cover were chosen, and weren't tested against others. For this record DFT relaxed all but the 45 held atoms of the slab's 126 (In₄₈N₅₁H₂₇), in a periodic cell of 12.25 by 12.25 Å at 120° (1.30 nm²) that is 27.5 Å high.", "dft": "Plane-wave PAW DFT in our DFT code, with a cutoff of 510 eV (around which the plane waves fade out), a 2×2 mesh of k-points shifted from Γ by 0.5 and 0.5 of a step, Gaussian smearing of 0.02 eV and a dipole correction. Each gas is one molecule in a box, at the same cutoff. Structures were converged on r²SCAN+rVV10's own forces, to 0.03 eV/Å unless a doubt says otherwise, by our optimiser, in which a learned potential only chooses the next point. Each energy is then a single point with a search for lower electronic states, magnetic ones included. The values in HSE06-D3(BJ), rev-vdW-DF2, RPBE and ωB97M-V are such single points on r²SCAN+rVV10's structures, and not those methods' own minima or saddles. RPBE has no dispersion term, so can put a state that dispersion binds, as it does a large adsorbed molecule, far too high.", "search": "Paths were searched with the potential PET-MAD (PET-MAD-S 1.6, learned from r²SCAN without spin), with D3(BJ) added. From 1 choice of reacting atoms it relaxed 112 poses with the bonds half made, tried to climb from 16 of them to saddles, and drove the bonds from 10 other starts, and found 26 paths, repeats included. 2 of the lowest paths were then tried in DFT. The record gives one that runs downhill from the gas if there is one, and otherwise the lowest, preferring those without side reactions. Each saddle has a negative curvature in DFT, and was followed down on both sides. A lower path, or another reaction altogether, may exist. Any barrier between the gas and the path's start wasn't searched for in DFT.", "zero_point_terms": "They are harmonic, from the vibrations of 18 atoms at and around the reacting bonds, with all the others held. Each is for r²SCAN+rVV10's own states, and needn't suit a method whose value is between others.", "warnings": "The optimiser's points go through the program's interface for dynamics, which can warn of a trajectory's energy whenever the search jumps to an unrelated structure. A real change of electronic state at a given structure shows against its single point, and is then listed as a doubt."}, "known_errors": ["This sort of step hasn't been checked against measurements. Where 17 of our saddles' energies from the gas were set against experiments, mostly for small molecules on silicon and metals, r²SCAN+rVV10 was off by 0.38 eV on average (70% of their mean size), and too low in 16. On the same structures the error was 0.30 eV (55%) in rev-vdW-DF2, 0.28 eV (51%) in RPBE.", "In 94 random steps of this kind, a second search with two to four times the tries found a path more than 0.1 eV lower, or one with no barrier, in 6, where barriers averaged 1.0 eV. Six slower ones hadn't ended, and neither search can find a mechanism that wasn't among its routes.", "On our structures, mostly of non-metals, VASP's single points repeated 133 of r²SCAN+rVV10's barriers to 0.008 eV on average (1% of their mean size), and 159 reaction energies to 0.012 eV (1%). A finer k-mesh moved such values by under 0.01 eV on average (under 1%), and by 0.17 eV at most.", "Energies are electronic ones, extrapolated to no smearing, with no zero-point, thermal or entropy terms and no spin–orbit coupling. They hold for this slab and coverage, and the slab's size wasn't varied for this case."], "doubts": ["Some of these results are doubtful; see the notes after them."], "reacting_bonds": {"site_and_mechanism": "the molecule's C atom bonds to the surface group's H atom, and the rest of the molecule stays on the surface", "bonds_to_form": ["C128–H125"], "bonds_to_break": ["In127–C128", "N6–H125"], "pairs_that_the_search_drew_together": ["In127–N6"]}, "outcome": "One saddle was found on the path.", "values": [{"quantity": "barrier", "definition": "The energy of the saddle less that of the path's start.", "eV": {"r²SCAN+rVV10": 1.43, "HSE06-D3(BJ)": 1.57, "rev-vdW-DF2": 1.29, "RPBE": 1.28, "ωB97M-V": 1.75}, "agreement": "The slab's 4 methods with dispersion span 0.46 eV, or 32% of r²SCAN+rVV10's value.", "zero_point_term_to_add_eV": {"r²SCAN+rVV10": -0.14}}, {"quantity": "saddle's energy from the gas", "definition": "The energy of the saddle less that of the reactants apart. It's negative where the saddle lies below the gas's level.", "eV": {"r²SCAN+rVV10": -0.41, "HSE06-D3(BJ)": -0.45, "rev-vdW-DF2": -0.22, "RPBE": 0.78, "ωB97M-V": -0.19}, "agreement": "The slab's 4 methods with dispersion agree on the sign, and span 0.26 eV, or 63% of r²SCAN+rVV10's value. RPBE, without dispersion, has the opposite sign to r²SCAN+rVV10.", "zero_point_term_to_add_eV": {"r²SCAN+rVV10": -0.1}}, {"quantity": "reverse barrier", "definition": "The energy of the saddle less that of the path's end.", "eV": {"r²SCAN+rVV10": 0.56, "HSE06-D3(BJ)": 0.59, "rev-vdW-DF2": 0.61, "RPBE": 0.84, "ωB97M-V": 0.69}, "agreement": "The slab's 4 methods with dispersion span 0.13 eV, or 23% of r²SCAN+rVV10's value.", "zero_point_term_to_add_eV": {"r²SCAN+rVV10": -0.13}}, {"quantity": "adsorption energy", "definition": "The energy of the path's start less that of the reactants apart. It's negative where the gas binds, before it reacts. Only places near the reacting sites were searched.", "eV": {"r²SCAN+rVV10": -1.84, "HSE06-D3(BJ)": -2.01, "rev-vdW-DF2": -1.52, "RPBE": -0.5, "ωB97M-V": -1.94}, "agreement": "The slab's 4 methods with dispersion agree on the sign, and span 0.49 eV, or 27% of r²SCAN+rVV10's value. RPBE, without dispersion, has the same sign as r²SCAN+rVV10.", "zero_point_term_to_add_eV": {"r²SCAN+rVV10": 0.04}}, {"quantity": "reaction energy", "definition": "The energy of the products apart less that of the reactants apart. It's negative where the step releases energy. The surface after was relaxed from this path's end, and may not be in its lowest form.", "eV": {"r²SCAN+rVV10": -1.24, "HSE06-D3(BJ)": -1.22, "rev-vdW-DF2": -1.07, "RPBE": -0.43, "ωB97M-V": -1.12}, "agreement": "The slab's 4 methods with dispersion agree on the sign, and span 0.17 eV, or 14% of r²SCAN+rVV10's value. RPBE, without dispersion, has the same sign as r²SCAN+rVV10.", "zero_point_term_to_add_eV": {"r²SCAN+rVV10": 0.0}}, {"quantity": "reaction energy before anything leaves", "definition": "The energy of the path's end less that of the reactants apart.", "eV": {"r²SCAN+rVV10": -0.97, "HSE06-D3(BJ)": -1.04, "rev-vdW-DF2": -0.84, "RPBE": -0.06, "ωB97M-V": -0.88}, "agreement": "The slab's 4 methods with dispersion agree on the sign, and span 0.20 eV, or 21% of r²SCAN+rVV10's value. RPBE, without dispersion, has the same sign as r²SCAN+rVV10.", "zero_point_term_to_add_eV": {"r²SCAN+rVV10": 0.03}}, {"quantity": "desorption energy of what leaves", "definition": "The energy of the products apart less that of the path's end. It includes the surface's relaxation afterwards, and no barrier to it was searched for.", "eV": {"r²SCAN+rVV10": -0.27, "HSE06-D3(BJ)": -0.19, "rev-vdW-DF2": -0.23, "RPBE": -0.37, "ωB97M-V": -0.24}, "agreement": "The slab's 4 methods with dispersion agree on the sign, and span 0.08 eV, or 30% of r²SCAN+rVV10's value. RPBE, without dispersion, has the same sign as r²SCAN+rVV10.", "zero_point_term_to_add_eV": {"r²SCAN+rVV10": -0.03}}], "rate_constants": {"about": "log₁₀ of rates in s⁻¹ over one saddle at one site, by harmonic transition-state theory. Each takes its method's energies, and r²SCAN+rVV10's quantum vibrations of the atoms that the zero-point terms cover, with those under 50 cm⁻¹ raised to that. The spread is that of the methods with dispersion. It isn't the whole error, since tunnelling, other paths, anharmonic motion and the other atoms' entropy are left out. None is given where a barrier is too low for the theory, or from a molecule that the method binds by under 3kT. They haven't been checked against measurements, and aren't rates of growth or etching.", "tables": [{"of": "From the gas over the saddle. It's for a free site and an ideal gas at 1 Torr, and holds while adsorbed molecules mostly desorb again. None is given where they would mostly fill the site.", "rates": [{"celsius": 400, "log10_per_second": {"r²SCAN+rVV10": 3.7, "HSE06-D3(BJ)": null, "rev-vdW-DF2": 2.3, "RPBE": -5.2, "ωB97M-V": null}}, {"celsius": 550, "log10_per_second": {"r²SCAN+rVV10": 3.2, "HSE06-D3(BJ)": 3.4, "rev-vdW-DF2": 2.1, "RPBE": -4.1, "ωB97M-V": 1.9}, "spread_in_decades": 1.5}, {"celsius": 700, "log10_per_second": {"r²SCAN+rVV10": 2.9, "HSE06-D3(BJ)": 3.0, "rev-vdW-DF2": 1.9, "RPBE": -3.3, "ωB97M-V": 1.7}, "spread_in_decades": 1.3}]}, {"of": "From the path's start over the saddle. The molecule can desorb instead, so this doesn't rank gases by how readily they react.", "rates": [{"celsius": 400, "log10_per_second": {"r²SCAN+rVV10": 4.1, "HSE06-D3(BJ)": 3.1, "rev-vdW-DF2": 5.1, "RPBE": 5.2, "ωB97M-V": 1.7}, "spread_in_decades": 3.4}, {"celsius": 550, "log10_per_second": {"r²SCAN+rVV10": 5.9, "HSE06-D3(BJ)": 5.1, "rev-vdW-DF2": 6.7, "RPBE": 6.8, "ωB97M-V": 4.0}, "spread_in_decades": 2.7}, {"celsius": 700, "log10_per_second": {"r²SCAN+rVV10": 7.2, "HSE06-D3(BJ)": 6.5, "rev-vdW-DF2": 7.9, "RPBE": 7.9, "ωB97M-V": 5.5}, "spread_in_decades": 2.4}]}]}, "states": {"about": "All of these are r²SCAN+rVV10's, unless a key names another method. An atom's number is its place in the cell, and a bonded neighbour is any atom within about 1.3 times the sum of the covalent radii, which at a saddle can be a mere contact. Energies count from the surface before the step, with any arriving gas far away. An imaginary wavenumber is from DFT's curvature along a direction that the optimiser's model gave, so its size is a lower limit. Stiff vibrations are the harmonic ones above 1300 cm⁻¹, of the atoms around the reacting bonds alone. A slab's gap and edges are those of the whole thin slab at its k-points, surface states and underside included, so they aren't the material's own. Those points omit Γ, so they can overstate even the slab's gap, and serve only to compare states. Where a molecule has no bound empty level, its LUMO is a state of its box. The dipole is the whole cell's, and is positive where its positive end is on top.", "in_order": [{"state": "the surface before the step", "is": "a minimum", "lengths_Å": {"N6–H125": 1.02}, "stiff_vibrations_per_cm": [3434], "bonded_neighbours_Å": {"N6": "H125 1.02, In17 2.16, In16 2.17, In20 2.17", "H125": "N6 1.02"}, "bader_charges_e": {"N6": -1.41, "H125": 0.34}, "gap_eV": {"r²SCAN+rVV10": 1.37, "HSE06-D3(BJ)": 1.98}, "band_edges_from_the_vacuum_eV": {"r²SCAN+rVV10": {"highest_filled": -4.44, "lowest_empty": -3.08}, "HSE06-D3(BJ)": {"highest_filled": -4.82, "lowest_empty": -2.84}}, "dipole_e_Å": 0.2}, {"state": "the arriving gas", "is": "a molecule of InC₃H₉", "lengths_Å": {"In127–C128": 2.17}, "bonded_neighbours_Å": {"In127": "C136 2.17, C132 2.17, C128 2.17", "C128": "H130 1.09, H131 1.09, H129 1.09, In127 2.17"}, "bader_charges_e": {"In127": 1.23, "C128": -0.38}, "homo_lumo_gap_eV": {"r²SCAN+rVV10": 4.76, "HSE06-D3(BJ)": 5.4}}, {"state": "the path's start", "is": "a minimum", "energy_eV": -1.84, "lengths_Å": {"C128–H125": 2.54, "In127–C128": 2.21, "N6–H125": 1.02, "In127–N6": 4.26}, "bonded_neighbours_Å": {"N6": "H125 1.02, In17 2.15, In20 2.16, In16 2.17", "H125": "N6 1.02", "In127": "C128 2.21, C136 2.21, C132 2.21, N10 2.26", "C128": "H130 1.09, H129 1.09, H131 1.09, In127 2.21"}, "bader_charges_e": {"N6": -1.42, "H125": 0.37, "In127": 1.31, "C128": -0.38, "sum over the atoms from the gas": -0.17}, "gap_eV": {"r²SCAN+rVV10": 1.33, "HSE06-D3(BJ)": 1.99}, "dipole_e_Å": -0.42, "other_bonds_since_the_reactants": "N10–In127 formed"}, {"state": "the saddle", "is": "a saddle", "energy_eV": -0.41, "lengths_Å": {"C128–H125": 1.33, "In127–C128": 2.6, "N6–H125": 1.42, "In127–N6": 3.72}, "angles_deg": {"In127–C128–H125": 79, "N6–H125–C128": 161}, "imaginary_wavenumber_per_cm": 1262, "bonded_neighbours_Å": {"N6": "In20 2.11, In17 2.11, In16 2.14", "H125": "C128 1.33", "In127": "N10 2.16, C136 2.18, C132 2.18, C128 2.60", "C128": "H129 1.09, H131 1.09, H130 1.10, H125 1.33, In127 2.60"}, "bader_charges_e": {"N6": -1.48, "H125": 0.35, "In127": 1.35, "C128": -0.37}, "gap_eV": {"r²SCAN+rVV10": 1.29, "HSE06-D3(BJ)": 1.93}, "dipole_e_Å": -0.02, "other_bonds_since_the_reactants": "N10–In127 formed"}, {"state": "the path's end", "is": "a minimum", "energy_eV": -0.97, "lengths_Å": {"C128–H125": 1.09, "In127–C128": 3.51, "N6–H125": 2.42, "In127–N6": 4.07}, "bonded_neighbours_Å": {"N6": "In20 2.08, In17 2.09, In16 2.11", "H125": "C128 1.09", "In127": "N10 2.11, C136 2.17, C132 2.17", "C128": "H131 1.09, H129 1.09, H130 1.09, H125 1.09"}, "bader_charges_e": {"N6": -1.49, "H125": 0.06, "In127": 1.31, "C128": -0.03}, "gap_eV": {"r²SCAN+rVV10": 1.25, "HSE06-D3(BJ)": 1.89}, "dipole_e_Å": 0.23, "other_bonds_since_the_reactants": "N10–In127 formed"}, {"state": "the surface after the step", "is": "a minimum", "lengths_Å": {"In127–N6": 2.3}, "bonded_neighbours_Å": {"N6": "In17 2.14, In20 2.15, In16 2.18, In127 2.30", "In127": "C132 2.18, C136 2.19, N6 2.30, N10 2.33"}, "bader_charges_e": {"N6": -1.53, "In127": 1.37}, "gap_eV": {"r²SCAN+rVV10": 1.28, "HSE06-D3(BJ)": 1.94}, "band_edges_from_the_vacuum_eV": {"r²SCAN+rVV10": {"highest_filled": -4.72, "lowest_empty": -3.43}, "HSE06-D3(BJ)": {"highest_filled": -5.16, "lowest_empty": -3.22}}, "dipole_e_Å": -0.06, "other_bonds_since_the_reactants": "N10–In127 formed"}, {"state": "the leaving gas", "is": "a molecule of CH₄", "lengths_Å": {"C128–H125": 1.09}, "bonded_neighbours_Å": {"H125": "C128 1.09", "C128": "H129 1.09, H131 1.09, H130 1.09, H125 1.09"}, "bader_charges_e": {"H125": -0.01, "C128": 0.02}, "homo_lumo_gap_eV": {"r²SCAN+rVV10": 9.73, "HSE06-D3(BJ)": 10.18}}]}, "structures": {"about": "Positions in Å of the reacting groups and the atoms that hold them, with the vacuum along +z. The slab is periodic in its plane, so two bonded atoms may be printed a cell apart. The minima and saddles are r²SCAN+rVV10's.", "the path's start": "N6 4.08 3.54 17.64; N10 4.09 7.08 17.75; In16 5.07 1.70 17.04; In17 2.04 3.53 16.99; In20 5.08 5.34 17.03; H125 4.08 3.55 18.66; In127 4.09 7.08 20.01; C128 4.69 5.04 20.63; H129 5.48 4.59 20.04; H130 5.06 5.10 21.66; H131 3.83 4.35 20.64; C132 2.02 7.57 20.63; H133 1.23 7.10 20.05; H134 1.89 7.23 21.66; H135 1.85 8.65 20.63; C136 5.54 8.62 20.63; H137 5.30 8.91 21.66; H138 6.57 8.23 20.64; H139 5.53 9.54 20.04", "the saddle": "N6 4.09 3.61 17.75; N10 4.09 7.02 17.72; In16 5.02 1.79 17.13; In17 2.11 3.53 17.02; In20 5.09 5.27 16.93; H125 4.08 4.10 19.09; In127 4.07 6.67 19.85; C128 4.10 4.13 20.41; H129 5.02 3.55 20.56; H130 4.06 4.81 21.28; H131 3.25 3.46 20.56; C132 2.14 7.17 20.75; H133 1.29 6.94 20.10; H134 2.01 6.62 21.68; H135 2.11 8.23 20.98; C136 5.99 7.18 20.76; H137 6.11 6.66 21.71; H138 6.82 6.92 20.11; H139 6.03 8.25 20.95", "the path's end": "N6 4.08 3.57 17.76; N10 4.08 7.07 17.73; In16 5.02 1.79 17.12; In17 2.13 3.53 17.04; In20 5.07 5.24 17.01; H125 4.16 3.94 20.15; In127 4.06 7.06 19.84; C128 4.22 3.85 21.24; H129 5.19 3.43 21.51; H130 4.09 4.81 21.75; H131 3.43 3.18 21.58; C132 2.13 7.24 20.80; H133 1.32 6.90 20.15; H134 2.11 6.66 21.72; H135 1.96 8.29 21.05; C136 6.00 7.27 20.79; H137 6.02 6.74 21.74; H138 6.79 6.90 20.15; H139 6.18 8.33 20.99"}, "notes_on_the_results": {"doubts": ["The products apart lie below the path's end, so the surface or the molecule has rearranged, and the desorption energy is no plain binding energy."]}, "run_times": ["relaxations with the learned potential PET-MAD and D3(BJ) (126 atoms): 24 s on 8 vCPUs (Intel Xeon).", "search for the step's paths with the learned potential PET-MAD and D3(BJ) (139 atoms): 2,083 s on 16 vCPUs (Intel Xeon).", "r²SCAN+rVV10 relaxation in our DFT code, with the learned potential PET-MAD choosing the steps, 4 runs (126 to 139 atoms): 94 to 371 s each on 16 vCPUs (AMD EPYC, Intel Xeon).", "r²SCAN+rVV10 single point in our DFT code, with a search for lower electronic states, 7 runs (126 to 139 atoms): 126 to 304 s each on 16 vCPUs (AMD EPYC, Intel Xeon, Intel Xeon 6975P-C).", "r²SCAN+rVV10 relaxation of a molecule in our DFT code, with the learned potential PET-MAD choosing the steps, 2 runs (5 to 13 atoms): 17 to 22 s each on 8 vCPUs (AMD EPYC).", "r²SCAN+rVV10 single point of a molecule in our DFT code, with a search for lower electronic states, 2 runs (5 to 13 atoms): 26 to 62 s each on 8 vCPUs (AMD EPYC, Intel Xeon).", "r²SCAN+rVV10 search for saddles and their ends in our DFT code, with the learned potential PET-MAD choosing the steps (139 atoms): 802 s on 16 vCPUs (AMD EPYC).", "rev-vdW-DF2 single point of a molecule in our DFT code, with a search for lower electronic states, 2 runs (5 to 13 atoms): 17 to 21 s each on 8 vCPUs (AMD EPYC).", "RPBE single point of a molecule in our DFT code, with a search for lower electronic states, 2 runs (5 to 13 atoms): 10 to 12 s each on 8 vCPUs (AMD EPYC).", "HSE06-D3(BJ) single point of a molecule in our DFT code, with a search for lower electronic states, 2 runs (5 to 13 atoms): 19 to 28 s each on 8 vCPUs (AMD EPYC).", "ωB97M-V single point of a molecule in our DFT code, with a search for lower electronic states, 2 runs (5 to 13 atoms): 42 to 71 s each on 8 vCPUs (AMD EPYC).", "rev-vdW-DF2 single point in our DFT code, with a search for lower electronic states (126 atoms): 90 s on 16 vCPUs (AMD EPYC).", "RPBE single point in our DFT code, with a search for lower electronic states (126 atoms): 94 s on 16 vCPUs (AMD EPYC).", "HSE06-D3(BJ) single point in our DFT code, with a search for lower electronic states (126 atoms): 34 s on one H100.", "ωB97M-V single point in our DFT code, with a search for lower electronic states (126 atoms): 74 s on one H100.", "rev-vdW-DF2 single points on 4 structures in our DFT code, with a search for lower electronic states (139 atoms): 943 s on 16 vCPUs (Intel Xeon).", "RPBE single points on 4 structures in our DFT code, with a search for lower electronic states (139 atoms): 516 s on 16 vCPUs (AMD EPYC).", "HSE06-D3(BJ) single points on 4 structures in our DFT code, with a search for lower electronic states (139 atoms): 104 s on one H100.", "ωB97M-V single points on 4 structures in our DFT code, with a search for lower electronic states (139 atoms): 14,168 s on 16 vCPUs (AMD EPYC).", "r²SCAN+rVV10 force constants by finite differences in our DFT code, 5 runs (126 to 139 atoms): 1,072 to 2,591 s each on 16 vCPUs (AMD EPYC, Intel Xeon).", "r²SCAN+rVV10 force constants by finite differences in our DFT code, 2 runs (5 to 13 atoms): 81 to 400 s each on 8 vCPUs (AMD EPYC)."]}